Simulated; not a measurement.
{"formula": "BaY2Te4", "space_group": "Pnma", "property": "point defect", "of": {"defect": "Ba on Y's site", "site": ["Y", "4c", 0.059, 0.25, 0.3906]}, "method": {"name": "r²SCAN+rVV10 supercell at one k-point, searched from several starting structures in PBEsol, corrected for its size, and set against HSE06's band edges", "program": "VASP 6.6.1, with our DFT code for the band edges and the permittivity, and pydefect 0.10.1 for the correction"}, "notes": ["Only the nearest neighbours are listed, so longer bonds may be left out.", "The remaining notes are on the crystal's structure and ground state.", "Without spin–orbit coupling, a narrow gap in r²SCAN+rVV10 of a compound of Sb, Te, Hg or Tl can be too wide as well as too narrow.", "With spin–orbit coupling a gap in r²SCAN+rVV10 is usually too narrow, so it needn't be nearer the real one than the gap without."], "caution": "Some of these results are doubtful; see the notes after them.", "structure": {"cell": {"a": 13.708, "b": 4.458, "c": 16.193}, "sites": [["Ba", "4c", 0.2385, 0.25, 0.1695], ["Y", "4c", 0.059, 0.25, 0.3906], ["Y", "4c", 0.0815, 0.25, 0.9036], ["Te", "4c", 0.0914, 0.25, 0.5765], ["Te", "4c", 0.2956, 0.25, 0.8387], ["Te", "4c", 0.3723, 0.25, 0.5292], ["Te", "4c", 0.4726, 0.25, 0.284]], "relaxed_in": "r²SCAN+rVV10", "starting_structure": "a measured one from the Crystallography Open Database"}, "values": {"host_band_gap_eV": 1.41, "stable_charges": [0, -1], "transition_levels": [{"charges": "0/-1", "above_valence_band_eV": 0.03, "below_conduction_band_eV": 1.38, "kind": "shallow acceptor"}], "formation_energy_with_fermi_level_at_valence_band_top_eV": {"0": 1.38, "-1": 1.41}, "formation_energy_with_fermi_level_in_mid_gap_eV": 0.71, "growth_for_these_energies": {"favours_the_defect": "most", "chemical_potentials_from_elements_at_0_K_eV": {"Ba": -4.16, "Y": -4.25}, "in_equilibrium_with": ["solid BaTe from the Materials Project", "solid BaTe₂ from the Materials Project"]}, "opposite_growth": {"chemical_potentials_from_elements_at_0_K_eV": {"Ba": -2.44, "Y": -1.27}, "in_equilibrium_with": ["solid Y₃Te₄ (structure by analogy)"], "adds_to_formation_energy_eV": 1.27}}, "ground_state": {"method": "r²SCAN+rVV10", "program": "our DFT code", "energy_above_hull_meV_per_atom": 0, "magnetic_order": "none"}, "notes_on_the_results": {"notes": ["Charges from +1 to −1 were calculated, in a supercell of 84 atoms whose images lie 13.4 Å apart. There, at one mean-value k-point, away from Γ, VASP relaxed ten defect structures with PBEsol, and then, with r²SCAN+rVV10, the best at each charge that the defect held. A relaxation stops, often at its first step in the second functional, once it is predicted to gain under 4 meV more in the first or 8 meV in the second, and that gain is counted. One that runs out of steps may have up to 50 meV left. The size correction (after Kumagai and Oba) uses a static permittivity of 14.2 to 15.8 by axis. Of two sites it is on the one that is lowest at a charge of −1, by 0.19 eV in PBEsol. Its other charges were started only there, and on another site its levels may differ.", "Aligned by the mean electrostatic potential, HSE06's valence-band top lies 0.22 eV below r²SCAN+rVV10's, and its conduction-band bottom 0.11 eV above r²SCAN+rVV10's, whose gap is 1.08 eV with the supercell's settings. These values leave out spin–orbit coupling, which narrows the ground state's gap by 0.20 eV. Unless it is said below, a deep level stays put while those edges move, so its depth changes by that edge's shift.", "The level (0/−1) is shallow: no deeper state of its hole was found by a search that began in PBEsol, and a hydrogen-like model with a calculated band mass of 0.52 free-electron masses binds it by roughly 0.032 eV.", "At a charge of −1, it has 6 Te at 3.27 to 3.43 Å, where Y had 6 Te at 3.04 to 3.11 Å, and lies 0.4 Å off the site.", "With the Fermi level at the valence-band top, the formation energy is 2.46 eV at a charge of +1. By these runs that charge is never stable, and in a larger cell the defect may not keep it.", "The remaining notes are on the crystal's structure and ground state.", "The ground state's band edges weren't searched for again with spin–orbit coupling, so its gap with that may be too wide."], "on_the_method": {"known_error": "This sort of defect wasn't checked systematically, but donors' levels deeper than 0.1 eV were 0.4 eV from measured ones on average, and anion vacancies' 0.6 eV; formation energies were 0.5 eV off for Schottky and Frenkel pairs, nearly all in halides, and a like calculation of neutral oxygen vacancies was 0.8 eV off."}}, "run_times": {"this_property": ["Our DFT code, r²SCAN single point (28 atoms, 12 k-points): 37 s on 4 vCPUs (AMD EPYC).", "Our DFT code, r²SCAN single point (28 atoms, 60 k-points): 29 s on 16 vCPUs (AMD EPYC).", "Our DFT code, r²SCAN single point with band energies, 2 runs (28 atoms, 12 k-points): 16 s (bands at 7 k-points) and 62 s (bands at 76 k-points) on 16 vCPUs (AMD EPYC).", "Our DFT code, HSE06 single point with band energies (28 atoms, 6 k-points, bands at 2 k-points): 6.2 min on 32 vCPUs (Intel Xeon).", "Our DFT code, r²SCAN single point with band energies (28 atoms, 24 k-points, bands at 4 k-points): 62 s on 4 vCPUs (Intel Xeon Platinum 8259CL).", "Our DFT code, r²SCAN DFPT Γ-point phonons, permittivity and Born charges with their ground state (28 atoms, 24 k-points, further k-points of its own for the field's response): 13 s on one H100 GPU.", "pydefect, finite-size charge corrections, 12 runs: 2 to 5 s each on 4 vCPUs (AMD EPYC), summing to 38 s.", "Its runs, timed or not, include those on the perfect crystal, and any on an element, but not those behind its hull of competing phases."]}}